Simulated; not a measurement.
{"formula": "C10H10N4", "space_group": "P2_12_12", "property": "orbital make-up of the electronic states", "method": {"name": "r²SCAN+rVV10, with Löwdin's projections of the states", "program": "our DFT code", "known_error": "In our tests on 61 crystals, our DFT code and VASP agreed within 0.05 eV on a centre and 1 point on a share nine times in ten, but another choice of orbitals often changes a share by 10 to 60% of itself, and typically moves a centre by 0.1 eV, or by 0.3 for an early metal's d and 0.7 for a metal's p."}, "notes": ["Our DFT code projects the states on free atoms' orbitals, made orthogonal by Löwdin's method, and our own script averages over energy, so counts and shares are approximate.", "A shell's centre is the mean energy of the middle 80% of its filled states, over all its element's atoms, and its marks are the means around their 10% and 90% points. Its count includes its share of the bonds, so a formally empty shell has one too.", "What a shell has below the lowest energy that is counted, as in the 2s bands of N, O and F, is left out, so its count can be short.", "Energies are from the valence-band top, and states are counted down to −12 eV. A shell may have gaps between its marks, so its centre is a mean and needn't be a level. Weight in a distant band can pull a mark far out, and the centre too.", "The shares of the highest filled and the lowest empty state are means over any states that are degenerate with them. Those within 0.3 eV can differ, since a flatter band nearby can outweigh that state.", "The rest of the states lies in shells that aren't named, such as most elements' outer s, or in no orbital, as between the atoms.", "The remaining notes are on the crystal's structure and ground state.", "In a crystal of molecules, the gap in r²SCAN+rVV10 was typically 35 to 45% narrower than by G₀W₀ in our tests."], "values": {"filled_shells": {"C 2p": {"electrons_per_atom": 2.7, "centre_eV": -4.97, "lower_mark_eV": -9.4, "upper_mark_eV": -1.4}, "H 1s": {"electrons_per_atom": 0.7, "centre_eV": -5.2, "lower_mark_eV": -9.9, "upper_mark_eV": -2.4}, "N 2p": {"electrons_per_atom": 3.5, "centre_eV": -3.52, "lower_mark_eV": -9.0, "upper_mark_eV": -0.5}}, "shares_within_0.3_eV_of_the_valence_band_top_percent": {"N 2p": 65, "C 2p": 19, "H 1s": 4, "the rest": 11}, "shares_within_0.3_eV_of_the_conduction_band_bottom_percent": {"C 2p": 54, "N 2p": 40, "H 1s": 1, "the rest": 4}, "shares_of_the_highest_filled_state_percent": {"N 2p": 65, "C 2p": 20, "H 1s": 3, "the rest": 12}, "shares_of_the_lowest_empty_state_percent": {"C 2p": 54, "N 2p": 40, "H 1s": 2, "the rest": 4}}, "structure": {"cell": {"a": 6.862, "b": 16.7, "c": 3.654}, "sites": [["C", "4c", 0.0143, 0.0441, 0.277], ["C", "4c", 0.0802, 0.8213, 0.192], ["C", "4c", 0.1313, 0.9019, 0.1673], ["C", "4c", 0.1724, 0.4238, 0.9769], ["C", "4c", 0.218, 0.1481, 0.4094], ["H", "4c", 0.073, 0.4398, 0.7556], ["H", "4c", 0.1115, 0.3725, 0.1228], ["H", "4c", 0.185, 0.7765, 0.1035], ["H", "4c", 0.1398, 0.6681, 0.4953], ["H", "4c", 0.1793, 0.4752, 0.1608], ["N", "4c", 0.0911, 0.2049, 0.3154], ["N", "4c", 0.1891, 0.0697, 0.3936]], "relaxed_in": "r²SCAN+rVV10", "starting_structure": "a measured one from the Crystallography Open Database"}, "ground_state": {"method": "r²SCAN+rVV10", "program": "our DFT code", "energy_above_hull_meV_per_atom": 205, "magnetic_order": "none"}, "notes_on_the_results": {"notes": ["The remaining notes are on the crystal's structure and ground state.", "Its volume ends 9% smaller and its cell's c ends 6% shorter than in the measured structure from which it began. The calculation leaves out thermal and zero-point expansion."]}, "run_times": {"this_property": ["Our DFT code, r²SCAN+rVV10 single point with density of states (48 atoms, 84 k-points, 480-point k-mesh for the density of states): 2.9 min on 16 vCPUs (Intel Xeon)."]}}